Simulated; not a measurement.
{"formula": "LaSc2Ag2", "space_group": "P4/mbm", "property": "relaxed structure and formation energy", "method": {"name": "r²SCAN", "program": "dft", "known_error": "On alloys and other crystals with few anions or none in our tests, it missed measured formation enthalpies by 0.05 eV per atom and volumes by 1.5% on average. Its competing phases and elements may have used any of our builds. Put on one zero, their energies agreed within 0.13 meV per atom in nine of ten, but about one magnetic run in fifty ended in another state."}, "notes": ["A learned potential took the relaxation's first steps, and DFT finished it. No distortion of lower symmetry was looked for, except any that an order of spins or orbitals brings, so the crystal may be unstable against one.", "The hull is built from a list of measured and predicted phases of these elements, in the same method. Most of those were relaxed by a learned potential and then loosely by DFT, which in a few left the potential's cell as it was.", "In our tests the cohesive energies of 22 transition metals missed by 0.4 eV per atom on average, and a compound carries its elements' errors in proportion.", "The states at the Fermi level are averaged over about 0.1 eV.", "The formation energy is relative to double hcp La, hcp Sc (ferromagnetic in r²SCAN, unlike the real metal; the moments lower that metal by about 40 meV per Sc atom) and fcc Ag.", "Our list of phases has no other structure of this formula, so none was compared."], "caution": "Some of these results are doubtful; see the notes after them.", "structure": {"cell": {"a": 8.171, "c": 3.594}, "sites": [["La", "2a", 0, 0, 0], ["Sc", "4h", 0.1594, 0.6594, 0.5], ["Ag", "4g", 0.3747, 0.8747, 0]], "relaxed_in": "r²SCAN", "before_relaxation": {"source": "a calculated one from the Alexandria database", "space_group": "P4/mbm", "cell": {"a": 8.271, "c": 3.507}, "sites": [["La", "2a", 0, 0, 0], ["Sc", "4h", 0.1616, 0.6616, 0.5], ["Ag", "4g", 0.3741, 0.8741, 0]]}}, "values": {"formation_energy_eV_per_atom": -0.103, "energy_above_hull_meV_per_atom": 121, "cohesive_energy_eV_per_atom": 3.65, "band_gap_eV": 0.0, "states_at_fermi_level_per_eV_per_atom": 0.91, "unenhanced_sommerfeld_coefficient_mJ_per_K2_per_mol_of_atoms": 2.13, "density_g_per_cm3": 6.15, "volume_Å3_per_atom": 24.0, "magnetic_order": "antiferromagnetic", "kind_of_order_is_decided_in_this_method": true, "net_moment_μB_per_formula_unit": 0.0, "dimensions_of_bonding": 3, "is_polar": false, "nearest_neighbours_Å": {"Ag–Ag": 2.9, "Sc–Ag": 2.95, "La–Ag": 3.23}, "neighbours": {"La": "4 Ag at 3.23 Å, 8 Sc at 3.56 Å and 2 La at 3.59 Å", "Sc": "6 Ag (4 at 2.95 and 2 at 3.07 Å), 4 La at 3.56 Å and 3 Sc (2 at 3.59 and 1 at 3.68 Å)", "Ag": "1 Ag at 2.90 Å, 6 Sc (4 at 2.95 and 2 at 3.07 Å) and 2 La at 3.23 Å"}, "lowest_mixture_of_other_formulas": [{"formula": "Sc2Ag", "space_group": "Fd-3m", "share_of_atoms": 0.6, "formation_energy_eV_per_atom": -0.195, "structure_is_from": "Alexandria"}, {"formula": "LaAg", "space_group": "Pnma", "share_of_atoms": 0.4, "formation_energy_eV_per_atom": -0.268, "structure_is_by_analogy": true}], "energy_above_that_mixture_meV_per_atom": 121}, "notes_on_the_results": {"notes": ["Only some starts reach its moments, and DFT often gives such a metal moments that the real one lacks, so this one's may not be real."]}, "run_times": {"relaxation_and_ground_state": ["The learned potential PET-MAD, first guess at the structure, which DFT may not use (10 atoms): 11 s on 4 vCPUs (AMD EPYC).", "r²SCAN single point, 9 runs (10 atoms): from 14 s (192 k-points, light settings) to 2.9 min (192 k-points, spin-polarised, light settings) on 4 vCPUs (Intel Xeon), summing to 6.2 min.", "r²SCAN single point, 8 runs (spin-polarised): from 16 s to 77 s (both of those: 10 atoms, 192 k-points, light settings) on 16 vCPUs (Intel Xeon), summing to 6.2 min.", "r²SCAN relaxation, 2 runs: 14 s (10 atoms, 192 k-points, 6 steps) and 1.7 min (20 atoms, 200 k-points, spin-polarised, 5 steps) on 16 vCPUs (Intel Xeon).", "r²SCAN single point with band energies (20 atoms, 200 k-points, bands at 58 k-points, spin-polarised): 2.2 min on 16 vCPUs (Intel Xeon).", "Together these used 3.2 vCPU-hours."]}}